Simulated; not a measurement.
{"formula": "CoIrPt", "space_group": "I4mm", "property": "band gap", "method": {"name": "HSE06, without phonons or spin–orbit coupling", "program": "dft", "known_error": "In our tests HSE06 closed several narrow gaps, of up to 0.3 eV, and an optical one of 0.75 eV. A zero can also be false where the real crystal has a lower symmetry."}, "notes": ["The remaining notes are on the crystal's structure and ground state.", "r²SCAN puts the magnetic metals Cr, Fe and Co too low in energy beside many of their compounds, so one that has been made can seem unstable, most of all where that element is among its competing phases.", "r²SCAN can give a metal moments that are too large, or that the real one lacks, and can choose the wrong order."], "values": {"band_gap_eV": 0.0}, "structure": {"cell": {"a": 2.699, "c": 11.178}, "sites": [["Co", "2a", 0, 0, 0], ["Ir", "2a", 0, 0, 0.3465], ["Pt", "2a", 0, 0, 0.665]], "relaxed_in": "r²SCAN", "starting_structure": "a calculated one from the Alexandria database"}, "ground_state": {"method": "r²SCAN", "program": "dft", "energy_above_hull_meV_per_atom": 103, "band_gap_eV": 0.0, "band_gap_with_spin_orbit_eV": 0.0, "magnetic_order": "antiferromagnetic"}, "run_times": {"this_property": ["HSE06 single point with band energies (6 atoms, 200 k-points, bands at 8 k-points, spin-polarised): 36 s on 16 vCPUs (AMD EPYC).", "HSE06 single point (6 atoms, 200 k-points, spin-polarised): 21 s on 16 vCPUs (AMD EPYC).", "Together these used 15 vCPU-minutes."]}}